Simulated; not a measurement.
{"formula": "MgMnCl4", "space_group": "R-3m", "property": "electric field gradients and quadrupole couplings", "method": {"name": "r²SCAN+U+rVV10 (U = 1.7 eV on Mn)", "program": "dft", "known_error": "In our tests on 74 crystals, none a known magnet or with a U, 83 quadrupole couplings lay typically 10% from the measured ones, but small ones can be far off, and in four salts with nearly degenerate d orbitals Fe's Mössbauer splittings were mostly 1.6 to 3 times too large."}, "notes": ["The gradients are for atoms at rest. Vzz is the tensor's principal value of largest size. A coupling is the size of eQVzz/h, for the isotope's tabulated quadrupole moment Q (Stone, IAEA, INDC(NDS)-0833, 2021). A site's number counts its element's sites in the structure's order.", "The gradients are those of the magnetic state, whose order, uneven filling of the orbitals or slight distortion can give a site a gradient or an asymmetry that the structure's symmetry forbids. Where it makes a site's atoms differ, the largest is given. An NQR line leaves out the hyperfine field of that order, which would split it.", "The remaining notes are on the crystal's structure and ground state.", "In our tests on five chlorides and bromides, the gap in r²SCAN with a U was up to 1.5 eV too narrow.", "r²SCAN+U+rVV10 can choose the wrong magnetic order, or give one to a crystal that really has none."], "caution": "The crystal's structure or ground state is in some doubt; see the notes after the results.", "values": {"sites": {"Mg": {"Vzz_1e21_V_per_m2": 0.32, "asymmetry": 0.0, "isotope": "25Mg", "quadrupole_coupling_size_MHz": 1.52, "highest_NQR_line_MHz": 0.456}, "Mn": {"Vzz_1e21_V_per_m2": 0.56, "asymmetry": 0.0, "isotope": "55Mn", "quadrupole_coupling_size_MHz": 4.49, "highest_NQR_line_MHz": 1.35}, "Cl1": {"Vzz_1e21_V_per_m2": -1.83, "asymmetry": 0.0, "Vzz_axis": "along c", "isotope": "35Cl", "quadrupole_coupling_size_MHz": 3.61, "highest_NQR_line_MHz": 1.81}, "Cl2": {"Vzz_1e21_V_per_m2": -2.66, "asymmetry": 0.0, "Vzz_axis": "along c", "isotope": "35Cl", "quadrupole_coupling_size_MHz": 5.26, "highest_NQR_line_MHz": 2.63}}}, "structure": {"cell": {"a": 3.657, "c": 34.964}, "sites": [["Mg", "3a", 0, 0, 0], ["Mn", "3b", 0, 0, 0.5], ["Cl", "6c", 0, 0, 0.1264], ["Cl", "6c", 0, 0, 0.2946]], "relaxed_in": "r²SCAN+U+rVV10 (U = 1.7 eV on Mn)", "starting_structure": "a calculated one, made by putting other elements into a structure from the Materials Project or the Crystallography Open Database and relaxing it with the learned potential PET-OMat"}, "ground_state": {"method": "r²SCAN+U+rVV10", "program": "dft", "energy_above_hull_meV_per_atom": 1, "magnetic_order": "ferromagnetic", "kind_of_order_is_decided_in_this_method": false}, "notes_on_the_results": {"notes": ["By Löwdin's projections, Cl1's p orbital along the axis of Vzz holds 1.89 electrons, and the two across it 1.87 each on average; Cl2's p orbital along the axis of Vzz holds 1.93 electrons, and the two across it 1.90 each on average. These counts move charge from anions to cations, so they compare only between sites with like neighbours, and to about 0.03 electron. In our tests an imbalance of under 0.2 electron followed the gradient poorly.", "The remaining notes are on the crystal's structure and ground state.", "The magnetic order is undecided, since the lowest states are too close to rank with confidence."]}, "run_times": {"this_property": ["r²SCAN+U+rVV10 single point with electric field gradients (6 atoms, 338 k-points, spin-polarised): 39 s on 4 vCPUs (Intel Xeon).", "r²SCAN+U+rVV10 single point (6 atoms, 338 k-points, spin-polarised): 38 s on 4 vCPUs (Intel Xeon).", "Together these used 5.1 vCPU-minutes."]}}